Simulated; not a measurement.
{"step": "SiCl2I2* → SiCl2I* + I*", "face": "TaSi₂(10-12)", "about": "Part of a network of reactions for the thermal atomic layer deposition of TaSi2 on itself. The slab was cut from the crystal at rev-vdW-DF2's lattice (a = 4.800, c = 6.586 Å), and is 7.6 Å thick, with its lowest 52% of atoms held and Si outermost. In rev-vdW-DF2 it had the lowest surface energy of 24 endings of 6 low-index faces that aren't polar, each in its smallest cell, at chemical potentials midway between those of the film's equilibria with its two neighbouring solids. In rev-vdW-DF2's tests of this slab with Cl, CO and an adatom, a finer k-mesh than the energies' moved an energy of adsorption by up to 0.009 eV (0.6%), a wider cell (where the site was the same) by 0.01 eV (0.7%), and more held layers by 0.06 eV (3.8%), where the percentages are of those energies' mean size.", "method": "Plane-wave PAW DFT in our DFT code. rev-vdW-DF2 made the structures and vibrations, from starts that learned potentials proposed, and r²SCAN+rVV10, optB88-vdW and RPBE are single points on those structures. optB88-vdW is close kin to rev-vdW-DF2, so their agreement shows little, and RPBE has no dispersion, so it binds large fragments too weakly. A star marks what is adsorbed. Each fragment is alone in its cell on a clean face, where a film that grows is crowded and rough. Energies are electronic, with no zero-point energy unless they say so. The slab is Ta27Si60, with its lowest 45 atoms held, in a cell of 1.53 nm² by 27.5 Å, with a dipole correction. Its k-mesh is 2×2 shifted for structures and 3×3 shifted for energies, which are extrapolated from a Gaussian smearing of 0.2 eV. Each energy had a search for lower electronic states. rev-vdW-DF2's also tested for a magnet, and the other methods have spin only where it found one. Wavenumbers are with the slab held still, so by the reduced mass the stretch of a bond to one of its atoms is too low, by up to about half where that atom is much the lighter. Reactants and products are each at their lowest found, and apart, from runs that aren't among those timed here. For a metal complex that any cycle doses, a whole silane, H2, O2, O3 and N2O, that is only among the forms in which it lands from the gas. Free molecules and solids were relaxed in rev-vdW-DF2 too, in cells and meshes of their own, and each method has one cutoff for them and the slab. Atoms count as bonded within 1.22 times the sum of their covalent radii plus 0.1 Å, and hollows of different stacking aren't told apart.", "search": "The learned potential PET-MAD began 18 scans and 40 guesses with the bonds half made, and refined the lowest, which it also tried at 24 other places. Another learned potential climbed from 32 copies of the lowest tops. DFT tried 4 of the lowest paths, and a lower one may exist. Moves between sites and conformers are taken to be faster than the step. One calculator jumped between all these structures, which is the likely cause of any warning on its trajectory's energy.", "known_errors": ["Against 15 barriers of small molecules on Ru, Rh, Ir and NiAl, derived from measurements (three are those of functionals that match molecular beams, one of them RPBE), the mean absolute error was 0.41 eV (46% of the mean size) in rev-vdW-DF2, 0.50 (55%) in r²SCAN+rVV10, 0.35 (39%) in optB88-vdW and 0.16 (18%) in RPBE. On average rev-vdW-DF2 put the 7 from the gas 0.56 eV (77%) too low, the 5 splittings on the surface 0.29 eV (31%) too low and the 3 recombinations 0.28 eV (22%) too high. In rev-vdW-DF2, 29 differences between them of over 0.2 eV (0.87 on average) were 58% off, and 86% had the right sign. So rev-vdW-DF2 missed our pass mark (0.2 eV and 25%, with differences under 50% off and 85% right in sign). RPBE met it. Trends between faces are barely tested. No measured case had a halogen, a precursor or a large ligand, or was on Mo or a silicide.", "A random 162 steps were searched again on PET-MAD alone, about three times as hard and from another seed. In rev-vdW-DF2 its top was over 0.1 eV lower (about 14% of a typical barrier) in 24, and that much higher in 11. Only 10 of the lower ones were converged saddles that lead to the products, and those were at most 0.5 eV lower.", "As a test of the program alone, VASP made r²SCAN+rVV10 single points on the same structures for 1099 steps of smaller fragments without spin. Its barriers differed from our DFT code's by a mean 0.004 eV (0.6% of their mean size), and by at most 0.03."], "outcome": "The top is a saddle that was converged on DFT's forces, with a negative curvature along its mode. DFT relaxations from its two sides gave the structures before and after it. Those could stop at 0.05 eV/Å, so either may be a shelf and no true minimum.", "top_above_the_reactants_eV": {"rev-vdW-DF2": 0.12, "r²SCAN+rVV10": 0.22, "optB88-vdW": 0.11, "RPBE": 0.25, "range": "0.14 eV, 80% of their mean size (0.11 eV without RPBE)"}, "top_above_the_free_molecule_eV": {"rev-vdW-DF2": -0.47, "r²SCAN+rVV10": -0.35, "optB88-vdW": -0.54, "RPBE": 0.64, "range": "1.18 eV, 236% of their mean size (0.19 eV without RPBE)", "signs": "differ, but only by RPBE's"}, "reaction_energy_eV": {"rev-vdW-DF2": -1.68, "r²SCAN+rVV10": -1.66, "optB88-vdW": -1.6, "RPBE": -1.1, "range": "0.58 eV, 38% of their mean size (0.08 eV without RPBE)", "signs": "agree"}, "rates": {"about": "By transition-state theory, at kT/h over the highest in free energy of the top and the two sides, with no tunnelling, diffusion or count of equivalent paths. Where two fragments meet, a constant is per site, and is to be multiplied by both coverages. The adsorbate's atoms vibrate harmonically on a rigid slab, with imaginary modes and those under 50 cm⁻¹ raised to that, which understates the entropy of what is loosely bound.", "°C": [200, 300, 400], "forward": {"rev-vdW-DF2_zero_point_change_to_the_top_eV": -0.01, "rev-vdW-DF2_prefactor_over_the_top_at_300_°C_per_s": "3.1e+12", "log10_rate_constant_per_s": {"rev-vdW-DF2": [11.3, 11.5, 11.7], "r²SCAN+rVV10": [10.3, 10.7, 11.0], "optB88-vdW": [11.5, 11.7, 11.8], "RPBE": [10.0, 10.5, 10.8], "range": [1.5, 1.2, 1.0], "range_without_RPBE": [1.2, 1.0, 0.8]}}, "backward": {"rev-vdW-DF2_zero_point_change_to_the_top_eV": 0.0, "rev-vdW-DF2_prefactor_over_the_top_at_300_°C_per_s": "5.5e+12", "log10_rate_constant_per_s": {"rev-vdW-DF2": [-6.4, -3.1, -0.7], "r²SCAN+rVV10": [-7.3, -3.8, -1.3], "optB88-vdW": [-5.4, -2.2, 0.0], "RPBE": [-1.6, 0.9, 2.7], "range": [5.7, 4.7, 4.0], "range_without_RPBE": [1.9, 1.6, 1.3]}}, "from_the_gas": {"about": "Of an ideal gas that is trapped at every collision, and then either leaves or takes this step, on 15 sites a nm².", "collisions_per_site_and_s_at_10_Pa": [4300.0, 3900.0, 3600.0], "log10_chance_per_collision": {"rev-vdW-DF2": [-0.4, -0.9, -1.3], "r²SCAN+rVV10": [-1.4, -1.9, -2.2], "optB88-vdW": [-0.1, -0.4, -0.8], "RPBE": [-11.9, -10.5, -9.5], "range": [11.8, 10.1, 8.7], "range_without_RPBE": [1.3, 1.5, 1.4]}}}, "in_rev-vdW-DF2": {"apart": {"SiCl2I2*": "I to 1 Ta", "SiCl2I*": "Si to 1 Ta; I to 1 Si and 1 Ta", "I*": "I to 1 Si and 2 Ta"}, "along_the_path": {"before": {"eV_against_the_top_on_the_structures_mesh": -0.04, "parting_Si2–I5_Å": 2.56, "bonded": "I to 1 Ta"}, "top": {"eV_against_the_top_on_the_structures_mesh": 0.0, "parting_Si2–I5_Å": 2.74, "bonded": "I to 1 Si and 1 Ta"}, "after": {"eV_against_the_top_on_the_structures_mesh": -1.42, "parting_Si2–I5_Å": 3.99, "bonded": "Si to 1 Si; Cl to 1 Ta; I to 1 Si and 1 Ta"}}, "at_the_top": {"bonds_to_the_slab_Å": {"I5–Si(s)": [2.92], "I5–Ta(s)": [2.95]}, "own_bonds_Å": {"Cl1–Si2": 2.08, "Si2–Cl3": 2.07, "Si2–I4": 2.5, "Si2–I5": 2.74}, "bader_charge_e": -0.28, "bader_charges_e": {"Cl1": -0.72, "Si2": 1.79, "Cl3": -0.72, "I4": -0.39, "I5": -0.24}, "work_function_eV": {"clean": 4.94, "with_it": 5.12}, "d_band_centre_of_the_bonded_atoms_when_clean_eV": 0.61, "largest_move_of_a_slab_atom_Å": 0.16, "wavenumbers_cm-1": "36i 11 24 35 43 53 68 77 105 119 129 202 332 472 519", "structure_Å": "Cl1 0.00 0.00 4.98; Si2 -0.56 -0.77 3.14; Cl3 -0.22 -2.81 3.25; I4 -3.02 -0.33 2.98; I5 1.25 0.61 1.61; Ta(s) 1.65 -0.34 -1.15; Si(s) 2.59 2.22 -0.42"}}, "notes": ["SiCl2I2* is taken as it lands from the gas, with no full bond from its Si to the slab. A form with one may be much lower, and may be the one in which it lands on another face.", "In RPBE the reactant lies above the free molecule at this structure, so that method's rates here mean little."], "notes_on_the_results": {"doubts": ["I* moves an atom of the slab by 1.39 Å, so it doesn't simply lie on the face as that was cut."]}, "run_times": ["a search for a fragment's poses with the learned potential PET-MAD (92 atoms): 656 s on 16 vCPUs (AMD EPYC).", "a search for a step's saddles with the learned potential PET-MAD (92 atoms): 2,122 s on 16 vCPUs (AMD EPYC).", "rev-vdW-DF2 search for a saddle and its ends in our DFT code, with the learned potential PET-MAD choosing the steps, 2 runs (92 atoms): 755 to 1,744 s each on 16 vCPUs (AMD EPYC).", "rev-vdW-DF2 relaxation of a slab in our DFT code (87 atoms): 36 s on 16 vCPUs (AMD EPYC).", "rev-vdW-DF2 single point on a slab in our DFT code, with a search for lower electronic states, 3 runs (87 to 92 atoms): 43 to 578 s each on 16 vCPUs (AMD EPYC).", "r²SCAN+rVV10 single point on a slab in our DFT code, with a search for lower electronic states, 2 runs (87 to 92 atoms): 309 to 403 s each on 16 vCPUs (AMD EPYC).", "optB88-vdW single point on a slab in our DFT code, with a search for lower electronic states, 2 runs (87 to 92 atoms): 106 to 114 s each on 16 vCPUs (AMD EPYC).", "RPBE single point on a slab in our DFT code, with a search for lower electronic states, 2 runs (87 to 92 atoms): 67 to 74 s each on 16 vCPUs (AMD EPYC).", "searches for saddles and their ends with a learned potential, and not DFT (92 atoms): 7 s on one shared H100.", "rev-vdW-DF2 force constants of an adsorbate by finite differences in our DFT code (92 atoms): 686 s on 16 vCPUs (AMD EPYC)."]}